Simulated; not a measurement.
{"fragment": "CCC", "formula": "C3", "face": "CoSi₂(111)", "about": "Part of a survey of atoms and small clusters of C, B, Si and P, some with N or O, which a precursor or co-reactant might leave in the thermal atomic layer deposition of CoSi2 on itself. The slab was cut from the crystal at rev-vdW-DF2's lattice (a = 5.349 Å), and is 10.7 Å thick, with its lowest 50% of atoms held and Si outermost. In rev-vdW-DF2 it had the lowest surface energy of 18 endings of 9 low-index faces that aren't polar, each in its smallest cell, at chemical potentials midway between those of the film's equilibria with its two neighbouring solids. In rev-vdW-DF2's tests of this slab with Cl, CO and an adatom, a finer k-mesh than the energies' moved an energy of adsorption by up to 0.02 eV (1.6%), a wider cell (where the site was the same) by 0.01 eV (1.2%), and more held layers by 0.09 eV (7.5%), where the percentages are of those energies' mean size.", "method": "Plane-wave PAW DFT. rev-vdW-DF2 made the structures and vibrations, from starts that learned potentials proposed, and r²SCAN+rVV10, optB88-vdW and RPBE are single points on those structures. optB88-vdW is close kin to rev-vdW-DF2, so their agreement shows little, and RPBE has no dispersion, so it binds large fragments too weakly. A star marks what is adsorbed. Each fragment is alone in its cell on a clean face, where a film that grows is crowded and rough. Energies are electronic, with no zero-point energy unless they say so. The slab is Co36Si72, with its lowest 54 atoms held, in a cell of 1.12 nm² by 25 Å, with a dipole correction. Its k-mesh is 2×2 shifted for structures and 3×3 shifted for energies, which are extrapolated from a Gaussian smearing of 0.2 eV. Each energy had a search for lower electronic states. rev-vdW-DF2's also tested for a magnet, and the other methods have spin only where it found one. Free molecules and solids were relaxed in rev-vdW-DF2 too, in cells and meshes of their own, and each method has one cutoff for them and the slab. Atoms count as bonded within 1.22 times the sum of their covalent radii plus 0.1 Å, and hollows of different stacking aren't told apart. Wavenumbers are with the slab held still, so by the reduced mass the stretch of a bond to one of its atoms is too low, by up to about half where that atom is much the lighter.", "search": "The learned potential PET-MAD relaxed 112 starts, which were made by docking it at random sites. It then tried 64 changes to the lowest. Another learned potential relaxed 144 more starts. DFT relaxed 5 of the proposed structures.", "known_errors": ["Against 9 binding energies of H, O and small molecules on Ru, Rh and Ir, derived from measurements, the mean absolute error was 0.33 eV (29% of the mean size) in rev-vdW-DF2, 0.49 (43%) in r²SCAN+rVV10, 0.33 (29%) in optB88-vdW and 0.29 (25%) in RPBE. In rev-vdW-DF2, all of them were too strong. RPBE's error is mostly that of NH₃ and two alkanes, which it binds too weakly or not at all. In rev-vdW-DF2, 7 differences between them of over 0.2 eV (0.61 on average) were 25% off, and 100% had the right sign. So rev-vdW-DF2 missed our pass mark (0.2 eV and 25%, with differences under 50% off and 85% right in sign). Trends between faces are barely tested. No measured case had a halogen, a precursor or a large ligand, or was on Mo or a compound.", "No measured case had B, Si, P, a bare cluster or a C–C scission, and the error in an energy of formation grows with each atom.", "A random 75 early fragments were searched again, about three times as hard and from another seed. In rev-vdW-DF2 that found a state over 0.1 eV lower (3% of a mean formation energy) in 6 of them, by at most 0.8 eV. The larger ones among them had had about 50 to 65 starts on PET-MAD, where later ones have 112."], "first_starts_that_became_something_else_on_PET-MAD": {"cyclo[CCC]*": 1}, "formation_energy_eV": {"reaction": "3 CH4(g) → CCC* + 6 H2(g)", "rev-vdW-DF2": 6.39, "r²SCAN+rVV10": 6.97, "optB88-vdW": 6.42, "RPBE": 7.24, "range": "0.85 eV, 13% of their mean size (0.58 eV without RPBE)", "signs": "agree"}, "formation_energy_per_atom_eV": {"rev-vdW-DF2": 2.13, "r²SCAN+rVV10": 2.32, "optB88-vdW": 2.14, "RPBE": 2.41}, "in_rev-vdW-DF2": {"bonded": "C to 2 Co and 2 Si; C to 1 Co and 2 Si (×2)", "bonds_to_the_slab_Å": {"C1–Si(s)": [1.88, 2.19], "C1–Co(s)": [1.97, 2.12], "C2–Si(s)": [1.9, 2.43], "C2–Co(s)": [1.96], "C3–Si(s)": [1.9, 1.93], "C3–Co(s)": [2.02]}, "own_bonds_Å": {"C1–C2": 1.5, "C2–C3": 1.49}, "bader_charge_e": -3.16, "bader_charges_e": {"C1": -1.11, "C2": -0.72, "C3": -1.33}, "work_function_eV": {"clean": 5.15, "with_it": 5.03}, "d_band_centre_of_the_bonded_atoms_when_clean_eV": -1.26, "largest_move_of_a_slab_atom_Å": 1.05, "wavenumbers_cm-1": "323 390 483 520 593 638 774 952 1032", "poses_and_their_eV_above_it_on_the_structures_mesh": [["C to 2 Co and 2 Si; C to 1 Co and 2 Si (×2)", 0.0], ["C to 1 Co and 2 Si; C to 1 Co and 1 Si; C to 2 Co and 2 Si", 0.02], ["C to 1 Co and 1 Si (×2); C to 1 Si", 0.35], ["C to 1 Co and 1 Si (×2)", 0.37]], "structure_Å": "C1 0.00 0.00 0.38; C2 -1.28 0.54 0.95; C3 -2.11 -0.69 1.10; Si(s) 0.00 1.13 -1.50; Co(s) -1.74 -0.17 -0.82; Co(s) 1.77 0.03 -0.50; Si(s) -0.58 -1.77 0.64; Si(s) -1.82 2.16 0.12; Si(s) -3.72 -1.15 0.21"}, "notes_on_the_results": {"doubts": ["It moves an atom of the slab by 1.05 Å, so it doesn't simply lie on the face as that was cut."]}, "run_times": ["a search for a fragment's poses with the learned potential PET-MAD (111 atoms): 782 s on 16 vCPUs (Intel Xeon).", "relaxations with a learned potential, and not DFT (111 atoms): 21 s on one shared H100.", "rev-vdW-DF2 relaxation of a slab, 6 runs (108 to 111 atoms): 32 to 312 s each on 16 vCPUs (AMD EPYC, Intel Xeon).", "rev-vdW-DF2 single point on a slab, with a search for lower electronic states, 3 runs (108 to 111 atoms): 21 to 881 s each on 16 vCPUs (AMD EPYC, Intel Xeon).", "r²SCAN+rVV10 single point on a slab, with a search for lower electronic states, 2 runs (108 to 111 atoms): 135 to 493 s each on 16 vCPUs (AMD EPYC, Intel Xeon).", "optB88-vdW single point on a slab, with a search for lower electronic states, 2 runs (108 to 111 atoms): 38 to 46 s each on 16 vCPUs (AMD EPYC).", "RPBE single point on a slab, with a search for lower electronic states, 2 runs (108 to 111 atoms): 31 to 55 s each on 16 vCPUs (AMD EPYC, Intel Xeon).", "rev-vdW-DF2 force constants of an adsorbate by finite differences in the DFT code (111 atoms): 531 s on 16 vCPUs (Intel Xeon)."]}